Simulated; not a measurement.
{"material": "amorphous Ti₄₆Ta₃₂Nb₂₂ oxide", "family": "optical oxide films and glasses", "design": {"base": "Ti", "second": "Ta", "second_percent": 32, "third": "Nb", "third_percent": 22, "fourth": null, "fourth_percent": 0}, "nominal_atomic_percent": {"Nb": 6.73, "O": 69.42, "Ta": 9.79, "Ti": 14.07}, "method": "One cell of this glass, which learned potentials quenched from the melt and DFT then relaxed. One cell's values scatter about the glass's. Springs kept the hot anions from pairing. So fast a quench leaves more disorder than a real glass has, and the composition may really crystallise or unmix. VASP then calculated the cells in r²SCAN+rVV10 at one k-point, without spin. A cell counts as relaxed if no force is over 0.15 eV/Å. A learned potential proposes how the ions follow a strain or a field, and directions in which it slides are pinned. That can leave one cell's modulus a fifth too high. The moduli are Voigt's averages, an upper bound. Neighbours are counted within 1.32 times the cation's usual distance to its three nearest anions, and their means are over the cations. The mean bond length averages each kind of bond's median. The formation energy is from the elements' crystals and molecules, whose runs had their own cutoff and k-meshes, with no correction. The electrons' responses are plain r²SCAN's. The spectrum is of independent electrons on a finer mesh, with the empty bands raised by HSE06's shift. Tauc's line is fitted where α is 30,000 to 200,000 per cm, and no gap is given where it ends well below the cells' lowest transitions. The index is at 633 nm, from ε∞ in a finite field, with that spectrum's dispersion.", "check_against_measurements": {"summary": "Against measurements on dense films and bulk glasses of oxides and oxynitrides, this method's mean error, and its root-mean-square error in a change, were: density 1% low and 5% (45 cases); Young's modulus 18% low and 21% (29 cases); index 1% high and 3% (34 cases); dielectric constant κ 3% low and 37% (76 cases); Tauc gap 13% low and 23% (31 cases, and 1 with no value). Over amorphous materials of all sorts, they were 1% high and 2% for 50 bond lengths, and 1% high and 13% for 53 coordination numbers. No formation energy or thermal conductivity was compared.", "properties": {"density": {"bar": "met", "least_change_taken_as_resolved": "12%"}, "Young's modulus": {"bar": "missed, with an error in a change of 21% (23% among films), against a bar of 11% and 64% for predicting no change", "least_change_taken_as_resolved": "26%"}, "refractive index": {"bar": "missed, with an error in a change of 4.1% among films, against a bar of 3.5% and 19% for predicting no change", "least_change_taken_as_resolved": "7%"}, "dielectric constant κ": {"bar": "missed, with an error in a change of 37% (45% among films), against a bar of 15% and 90% for predicting no change", "least_change_taken_as_resolved": "57%"}, "Tauc gap": {"bar": "missed, with an error in a change of 23%, against a bar of 9% and 39% for predicting no change", "least_change_taken_as_resolved": "26%"}, "mean bond length": {"bar": "missed, with an error in a change of 2.7% among films, against a bar of 2% and 22% for predicting no change", "least_change_taken_as_resolved": "4%"}, "mean coordination number": {"bar": "missed, with an error in a change of 13% (15% among films), against a bar of 10% and 69% for predicting no change", "least_change_taken_as_resolved": "17%"}}}, "atoms_in_the_cell": {"Nb": 6, "O": 68, "Ta": 10, "Ti": 14}, "density_g_per_cm3": 5.443, "youngs_modulus_gpa": 95.867, "mean_coordination": 5.467, "mean_bond_length_angstrom": 1.936, "formation_energy_ev_per_atom": -3.084, "static_dielectric_constant": 22.561, "refractive_index": 2.25, "tauc_gap_ev": 4.216, "bulk_modulus_gpa": 78.36, "shear_modulus_gpa": 36.983, "electronic_dielectric_constant": 4.798, "hse06_gap_between_levels_at_gamma_ev": 4.032, "failures": [], "structure_from_the_learned_potential": {"cubic_cell_side_angstrom": 10.821, "positions_angstrom": {"Nb": [[0.113, 5.98, 6.595], [7.442, 7.175, 2.759], [9.223, 3.621, 1.852], [1.725, 4.471, 2.695], [10.492, 9.336, 5.648], [3.814, 4.471, 9.625]], "O": [[10.057, 4.661, 8.267], [10.363, 9.619, 7.557], [2.424, 4.153, 1.133], [0.98, 6.884, 0.112], [3.704, 2.679, 9.01], [2.311, 0.114, 1.554], [6.506, 7.185, 8.345], [3.153, 0.284, 9.348], [10.062, 4.748, 0.533], [3.897, 3.19, 6.133], [0.668, 6.061, 2.742], [4.967, 10.268, 5.284], [9.275, 7.348, 2.384], [2.689, 9.082, 7.222], [9.844, 0.672, 5.772], [10.228, 8.961, 0.586], [2.64, 3.43, 4.051], [6.915, 8.829, 3.189], [9.052, 2.652, 6.782], [2.882, 0.673, 6.754], [8.703, 2.216, 9.12], [9.292, 9.464, 4.271], [1.896, 5.366, 6.174], [5.271, 10.276, 8.24], [7.976, 8.835, 9.427], [5.108, 5.342, 5.38], [7.319, 0.402, 4.32], [7.451, 6.299, 4.555], [9.516, 7.004, 9.78], [7.257, 4.767, 7.115], [7.416, 2.629, 1.1], [8.807, 2.327, 3.6], [3.031, 5.773, 3.593], [4.027, 9.221, 0.021], [5.975, 2.299, 7.869], [6.67, 0.791, 10.069], [1.283, 10.04, 5.135], [10.813, 3.559, 3.042], [7.911, 10.688, 7.478], [5.488, 6.531, 2.865], [10.13, 4.551, 5.484], [5.079, 3.966, 0.105], [3.588, 6.516, 9.963], [1.782, 4.523, 9.5], [0.225, 7.52, 5.518], [3.377, 8.16, 4.731], [1.287, 9.125, 9.582], [2.661, 7.627, 1.628], [7.048, 7.09, 0.789], [4.531, 1.408, 0.26], [7.74, 4.947, 9.68], [8.998, 6.802, 6.869], [0.878, 8.976, 2.923], [9.509, 10.803, 9.701], [5.338, 0.855, 2.415], [8.341, 0.02, 1.68], [0.979, 2.367, 5.605], [6.601, 3.327, 5.125], [6.841, 8.437, 6.243], [4.765, 4.846, 8.103], [4.473, 9.321, 2.621], [5.262, 3.662, 2.818], [10.785, 0.829, 3.28], [2.936, 0.628, 4.136], [0.548, 1.068, 8.169], [9.776, 2.137, 0.813], [0.69, 6.655, 8.238], [7.852, 4.786, 2.608]], "Ta": [[0.258, 5.476, 9.797], [1.86, 10.474, 8.279], [8.365, 1.044, 0.077], [10.038, 2.703, 5.063], [4.943, 1.199, 9.146], [0.253, 7.639, 1.836], [7.623, 6.818, 9.877], [6.795, 9.266, 7.916], [9.509, 0.922, 7.727], [3.886, 7.51, 3.07]], "Ti": [[3.24, 9.818, 5.645], [5.664, 3.709, 6.748], [4.027, 10.63, 1.225], [2.703, 1.925, 5.42], [5.847, 10.422, 3.712], [10.072, 8.958, 9.691], [2.762, 7.922, 10.56], [5.585, 2.651, 1.381], [8.868, 0.314, 3.422], [6.342, 4.606, 3.949], [7.341, 6.618, 6.424], [1.44, 10.734, 3.169], [3.335, 4.821, 5.23], [8.417, 3.878, 8.306]]}}, "structure_relaxed_by_dft": {"cubic_cell_side_angstrom": 10.796, "positions_angstrom": {"Nb": [[0.096, 5.958, 6.566], [7.435, 7.153, 2.732], [9.202, 3.604, 1.857], [1.736, 4.436, 2.653], [10.465, 9.294, 5.635], [3.781, 4.448, 9.627]], "O": [[10.022, 4.659, 8.229], [10.357, 9.584, 7.544], [2.48, 4.145, 1.093], [0.994, 6.864, 0.095], [3.653, 2.669, 8.99], [2.291, 0.106, 1.565], [6.454, 7.184, 8.314], [3.153, 0.275, 9.377], [10.065, 4.723, 0.541], [3.907, 3.177, 6.101], [0.688, 6.028, 2.705], [4.968, 10.225, 5.295], [9.274, 7.336, 2.379], [2.719, 9.045, 7.242], [9.817, 0.674, 5.749], [10.246, 8.95, 0.578], [2.652, 3.405, 4.015], [6.908, 8.813, 3.176], [9.036, 2.643, 6.776], [2.9, 0.676, 6.762], [8.678, 2.209, 9.123], [9.244, 9.44, 4.27], [1.88, 5.339, 6.147], [5.252, 10.297, 8.201], [7.966, 8.8, 9.372], [5.091, 5.348, 5.375], [7.281, 0.429, 4.307], [7.432, 6.283, 4.537], [9.493, 6.98, 9.764], [7.233, 4.778, 7.101], [7.426, 2.63, 1.105], [8.77, 2.334, 3.588], [3.025, 5.742, 3.556], [4.038, 9.18, 0.035], [5.984, 2.336, 7.901], [6.629, 0.792, 10.099], [1.29, 10.026, 5.177], [0.002, 3.534, 3.051], [7.899, 10.653, 7.45], [5.464, 6.527, 2.855], [10.1, 4.533, 5.466], [5.101, 3.93, 0.08], [3.587, 6.498, 9.958], [1.768, 4.508, 9.444], [0.227, 7.491, 5.468], [3.346, 8.123, 4.727], [1.297, 9.112, 9.548], [2.6, 7.666, 1.628], [7.018, 7.082, 0.781], [4.469, 1.435, 0.284], [7.729, 4.934, 9.657], [8.968, 6.827, 6.843], [0.845, 8.961, 2.98], [9.484, 10.767, 9.68], [5.338, 0.833, 2.389], [8.346, 0.003, 1.687], [1.002, 2.387, 5.636], [6.582, 3.33, 5.118], [6.803, 8.427, 6.191], [4.721, 4.833, 8.089], [4.452, 9.303, 2.623], [5.247, 3.647, 2.805], [10.77, 0.857, 3.335], [2.954, 0.598, 4.141], [0.548, 1.076, 8.141], [9.784, 2.123, 0.821], [0.688, 6.655, 8.202], [7.831, 4.803, 2.586]], "Ta": [[0.245, 5.466, 9.764], [1.878, 10.473, 8.259], [8.359, 1.039, 0.09], [10.036, 2.671, 5.038], [4.927, 1.216, 9.148], [0.28, 7.633, 1.826], [7.587, 6.807, 9.84], [6.751, 9.245, 7.875], [9.482, 0.919, 7.724], [3.855, 7.491, 3.054]], "Ti": [[3.245, 9.765, 5.655], [5.639, 3.723, 6.759], [4.013, 10.608, 1.219], [2.709, 1.917, 5.409], [5.827, 10.384, 3.708], [10.05, 8.917, 9.65], [2.75, 7.916, 10.509], [5.58, 2.633, 1.372], [8.843, 0.304, 3.44], [6.332, 4.594, 3.93], [7.308, 6.621, 6.388], [1.442, 10.707, 3.184], [3.323, 4.812, 5.201], [8.385, 3.856, 8.269]]}}, "run_times": ["melt and quench on the learned potential PET-MAD-S 1.6 (with VASP's single points, to correct its pressure), 6 runs (98 to 102 atoms): 8,139 to 9,187 s each on 4 vCPUs (AMD EPYC).", "r²SCAN+rVV10 relaxation in VASP, 6 runs (98 to 102 atoms): 542 to 2,193 s each on 16 vCPUs (AMD EPYC).", "r²SCAN response to a field in VASP, 4 runs (98 atoms): 1,245 to 1,957 s each on 16 vCPUs (AMD EPYC, Intel Xeon).", "r²SCAN+rVV10 force constants in VASP, 4 runs (98 atoms): 517 to 1,216 s each on 16 vCPUs (AMD EPYC, Intel Xeon).", "r²SCAN+rVV10 elastic constants in VASP, 6 runs (98 to 102 atoms): 1,155 to 1,770 s each on 16 vCPUs (AMD EPYC).", "HSE06 levels in VASP, 4 runs (98 atoms): 267 to 743 s each on 16 vCPUs (AMD EPYC).", "r²SCAN optical spectrum in VASP, 4 runs (98 atoms): 898 to 1,152 s each on 16 vCPUs (AMD EPYC)."]}